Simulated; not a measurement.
{"formula": "LiSr2ReN4", "space_group": "P2_1/m", "property": "elastic stiffness", "method": {"name": "r²SCAN, from the stresses under strains of about 1% with the atoms relaxed, at 0 K", "program": "dft", "known_error": "In our tests of r²SCAN on semiconductors and insulators without moments, the bulk modulus was typically 6% from the measured one (167 crystals), and the shear modulus 4%, mostly too high (57)."}, "notes": ["The constants are the independent ones, in Voigt's notation, with x along a and y in the plane of a and b.", "The first three moduli are a polycrystal's, as Hill's means of Reuss's and Voigt's bounds, and they give the sound speeds and the Debye temperature. The hydrostatic bulk modulus is a single crystal's, in the limit of zero pressure. The minimum conductivity is Cahill's estimate of what vibrations alone would carry in the same solid fully disordered, at high temperature, and isn't the crystal's.", "An elastically stable crystal can still have unstable vibrations.", "The values leave out spin–orbit coupling.", "The remaining notes are on the crystal's structure and ground state.", "The gap in r²SCAN is typically 20 to 30% too narrow, by our tests."], "values": {"bulk_modulus_GPa": 82.7, "shear_modulus_GPa": 45.0, "young_modulus_GPa": 114, "poisson_ratio": 0.27, "elastically_stable": true, "elastic_constants_GPa": {"C11": 184, "C12": 41.1, "C13": 57.2, "C22": 165, "C23": 36.5, "C33": 134, "C44": 46.5, "C55": 44.6, "C66": 28.8, "C15": 6.1, "C25": 2.2, "C35": -1.6, "C46": -6.3}, "density_g_per_cm3": 5.92, "hydrostatic_bulk_modulus_GPa": 81.8, "bulk_modulus_bounds_GPa": [81.8, 83.5], "shear_modulus_bounds_GPa": [42.9, 47.1], "universal_anisotropy_index": 0.51, "bulk_over_shear_modulus": 1.84, "young_moduli_along_x_y_z_GPa": [154, 151, 112], "linear_compressibilities_along_x_y_z_per_TPa": [2.94, 4.23, 5.06], "longitudinal_sound_speed_km_per_s": 4.91, "transverse_sound_speed_km_per_s": 2.76, "mean_sound_speed_km_per_s": 3.07, "debye_temperature_K": 371, "minimum_lattice_thermal_conductivity_W_per_m_K": 0.96}, "structure": {"cell": {"a": 6.167, "b": 5.852, "c": 6.888, "beta": 106.51}, "sites": [["Li", "2e", 0.1904, 0.25, 0.3106], ["Sr", "2e", 0.7175, 0.25, 0.4311], ["Sr", "2e", 0.7614, 0.25, 0.9432], ["Re", "2e", 0.2168, 0.25, 0.798], ["N", "2e", 0.3817, 0.25, 0.0625], ["N", "2e", 0.3994, 0.25, 0.6283], ["N", "4f", 0.0302, 0.0054, 0.7482]], "relaxed_in": "r²SCAN", "starting_structure": "a calculated one from the Materials Project"}, "ground_state": {"method": "r²SCAN", "program": "dft", "energy_above_hull_meV_per_atom": 0, "magnetic_order": "none"}, "run_times": {"this_property": ["r²SCAN relaxation in a fixed cell for the elastic constants, 9 runs (16 atoms, 80 k-points): from 10 s (4 steps) to 27 s (5 steps) on 16 vCPUs (AMD EPYC), summing to 2.8 min."]}}